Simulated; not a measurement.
{"formula": "ScCo2Al10", "space_group": "Cmcm", "property": "optical response and colour of a metal", "method": {"name": "r²SCAN", "program": "dft", "known_error": "In our tests on 21 metals, its reflectance near 633 nm missed the measured one by 4 percentage points in the median, but by 19 to 28 in copper, TiN and AuAl₂, and in an earlier test by 38 in VN."}, "notes": ["The spectrum is that of independent particles, without local fields or spin–orbit coupling. The free electrons' damping isn't calculated, but taken as 0.1 eV. The transitions between bands are smeared by 0.1 eV, and their lifetimes, which would smooth peaks and dips, are left out.", "A reflectance is a flat surface's at normal incidence, and the colour is that of its mirror reflection in daylight. They and ε are means over polarisations. The film is free-standing and has that mean ε, and the sunlight is AM1.5G. The sphere is far smaller than the wavelength, and a value for a range is a mean over photon energy. The dip is the lowest clear local minimum from 390 to 750 nm, and its place is only rough.", "The lowest plasmon is taken as the first energy at which ε₁ rises through zero with an ε₂ under 2, or under 5 if that zero is sharp. The strongest peak of energy loss can lie far higher. Over 8 eV ε₁ often grazes zero, so the plasmon can be many eV wide, and another zero could have counted. Its energy hasn't been tested against measurement.", "The remaining notes are on the crystal's structure and ground state.", "r²SCAN puts the magnetic metals Cr, Fe and Co too low in energy beside many of their compounds, so one that has been made can seem unstable, most of all where that element is among its competing phases."], "structure": {"cell": {"a": 8.784, "b": 9.974, "c": 8.807}, "sites": [["Sc", "4c", 0, 0.1278, 0.25], ["Co", "8d", 0.25, 0.25, 0], ["Al", "8e", 0.225, 0, 0], ["Al", "8f", 0, 0.1522, 0.5969], ["Al", "8f", 0, 0.3743, 0.0517], ["Al", "8g", 0.1503, 0.6266, 0.25], ["Al", "8g", 0.227, 0.3609, 0.25]], "relaxed_in": "r²SCAN", "starting_structure": "a guess, made by putting other elements into a known structure and scaling its cell"}, "values": {"unscreened_plasma_energy_of_free_electrons_eV": 2.55, "least_unscreened_plasma_energy_over_polarisations_eV": 2.06, "polarisation_of_plasmon_and_onset": "along a", "lowest_plasmon_eV": 16.92, "interband_onset_eV": null, "reflectance_percent": {"450 nm": 59, "550 nm": 61, "633 nm": 62, "650 nm": 62}, "permittivity_at_633_nm": {"ε1": -0.67, "ε2": 34}, "dip_in_reflectance": {"wavelength_nm": 480, "reflectance_percent": 59}, "interband_ε2": {"0.5 eV": 77, "0.75 eV": 61, "1 eV": 52, "1.25 eV": 37, "1.5 eV": 38, "2 eV": 33, "3 eV": 24, "5 eV": 9.2}, "plasmonic_quality_−ε1/ε2_at_633_nm": 0.02, "colour_CIELAB": {"L*": 82, "a*": 1, "b*": 1, "C*": 1}, "sunlight_absorbed_by_an_opaque_piece_percent": 38, "daylight_through_a_10_nm_film_percent": 14, "width_of_hyperbolic_range_eV": 0.0, "absorption_of_a_small_sphere_in_water_um2_per_um3": {"400 to 700 nm": 9.5, "700 to 1350 nm": 3.3}, "mean_interband_ε2_from_800_to_2500_nm": 51}, "ground_state": {"method": "r²SCAN", "program": "dft", "energy_above_hull_meV_per_atom": 39, "magnetic_order": "none"}, "notes_on_the_results": {"notes": ["The free electrons' plasma energy is 2.55 eV (2.8 along a, 2.1 along b and 2.7 along c). The plasmon is given for light polarised along a, where the crystal conducts best. That polarisation's ε₁ first rises through zero at 0.48 eV, but with an ε₂ of 88 that is too damped to count as a plasmon. The lowest zero that is sharp, or has little loss, is the plasmon at 16.92 eV.", "For light polarised along a, the ε₂ of the transitions between bands is already over 1 at 0.3 eV, the lowest energy that is looked at, so no onset is given. A clear window, in which it stays under 1 just above the plasmon, is looked for only where the plasmon lies under 5 eV.", "At 633 nm, by axis, ε is −2.9 + 34i along a, 2.8 + 30i along b and −1.9 + 37i along c. Depending on the polarisation, it reflects 63% along a, 58% along b and 64% along c, a contrast of 6 points.", "The absorption of a small sphere of it in water has no strong, clear peak between 0.5 and 5 eV, but rises to 44 μm² per μm³ by 5 eV. The sphere's plasmon needs ε₁ near −3.5 and a small ε₂.", "From 1.77 eV to 2.70 eV, ε₁ is negative for one polarisation and positive for another, and that is the widest of several such stretches. But to count as hyperbolic it has to be larger in size than ε₂ in both, and no such range is 0.05 eV wide. Within that stretch it comes nearest at 2.16 eV, where ε is −3.7 + 30i along a, 3.3 + 27i along b and −3.6 + 34i along c."]}, "run_times": {"this_property": ["r²SCAN single point with independent-particle optics (26 atoms, 150 k-points, 75-point k-mesh for the optics, 224 bands, k·p interpolation between the k-points): 80 s on 16 vCPUs (AMD EPYC)."]}}